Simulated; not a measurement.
{"step": "SiH2* → SiH* + H*", "face": "hexagonal MoSi₂(10-11)", "about": "Part of a network of reactions for the thermal atomic layer deposition of MoSi2 on itself. The slab was cut from the crystal at rev-vdW-DF2's lattice (a = 4.612, c = 6.600 Å), and is 6.8 Å thick, with its lowest 45% of atoms held and Si outermost. In rev-vdW-DF2 it had the lowest surface energy, by only 0.7%, of 24 endings of 6 low-index faces that aren't polar, each in its smallest cell, at chemical potentials midway between those of the film's equilibria with its two neighbouring solids. In rev-vdW-DF2's tests of this slab with Cl, CO and an adatom, a finer k-mesh than the energies' moved an energy of adsorption by up to 0.02 eV (1.5%), a wider cell (where the site was the same) by 0.02 eV (1.3%), and more held layers by 0.03 eV (2.0%), where the percentages are of those energies' mean size. The solid MoSi2 of a cycle's reactions is the usual form, against which this one's static energy is +0.028 eV an atom in rev-vdW-DF2. The film is taken to be this form of the crystal, though it may grow in another, or be amorphous.", "method": "Plane-wave PAW DFT in our DFT code. rev-vdW-DF2 made the structures and vibrations, from starts that learned potentials proposed, and r²SCAN+rVV10, optB88-vdW and RPBE are single points on those structures. optB88-vdW is close kin to rev-vdW-DF2, so their agreement shows little, and RPBE has no dispersion, so it binds large fragments too weakly. A star marks what is adsorbed. Each fragment is alone in its cell on a clean face, where a film that grows is crowded and rough. Energies are electronic, with no zero-point energy unless they say so. The slab is Mo18Si42, with its lowest 27 atoms held, in a cell of 1.07 nm² by 22.5 Å, with a dipole correction. Its k-mesh is 2×2 shifted for structures and 3×3 for energies, which are extrapolated from a Gaussian smearing of 0.2 eV. Each energy had a search for lower electronic states. rev-vdW-DF2's also tested for a magnet, and the other methods have spin only where it found one. Wavenumbers are with the slab held still, so by the reduced mass the stretch of a bond to one of its atoms is too low, by up to about half where that atom is much the lighter. Reactants and products are each at their lowest found, and apart, from runs that aren't among those timed here. Atoms count as bonded within 1.22 times the sum of their covalent radii plus 0.1 Å, and hollows of different stacking aren't told apart.", "search": "The learned potential PET-MAD began 18 scans and 40 guesses with the bonds half made, and refined the lowest, which it also tried at 24 other places. Another learned potential climbed from 32 copies of the lowest tops. DFT tried 3 of the lowest paths, and a lower one may exist. Moves between sites and conformers are taken to be faster than the step. One calculator jumped between all these structures, which is the likely cause of any warning on its trajectory's energy.", "known_errors": ["Against 15 barriers of small molecules on Ru, Rh, Ir and NiAl, derived from measurements (three are those of functionals that match molecular beams, one of them RPBE), the mean absolute error was 0.41 eV (46% of the mean size) in rev-vdW-DF2, 0.50 (55%) in r²SCAN+rVV10, 0.35 (39%) in optB88-vdW and 0.16 (18%) in RPBE. On average rev-vdW-DF2 put the 7 from the gas 0.56 eV (77%) too low, the 5 splittings on the surface 0.29 eV (31%) too low and the 3 recombinations 0.28 eV (22%) too high. In rev-vdW-DF2, 29 differences between them of over 0.2 eV (0.87 on average) were 58% off, and 86% had the right sign. So rev-vdW-DF2 missed our pass mark (0.2 eV and 25%, with differences under 50% off and 85% right in sign). RPBE met it. Trends between faces are barely tested. No measured case had a halogen, a precursor or a large ligand, or was on Mo or a silicide.", "A random 162 steps were searched again on PET-MAD alone, about three times as hard and from another seed. In rev-vdW-DF2 its top was over 0.1 eV lower (about 14% of a typical barrier) in 24, and that much higher in 11. Only 10 of the lower ones were converged saddles that lead to the products, and those were at most 0.5 eV lower.", "As a test of the program alone, VASP made r²SCAN+rVV10 single points on the same structures for 1099 steps of smaller fragments without spin. Its barriers differed from our DFT code's by a mean 0.004 eV (0.6% of their mean size), and by at most 0.03."], "outcome": "In DFT a rough band between a minimum of the reactants and one of the products showed no saddle above both, so the top is the highest minimum on it.", "top_above_the_reactants_eV": {"rev-vdW-DF2": 0.01, "r²SCAN+rVV10": 0.01, "optB88-vdW": 0.02, "RPBE": 0.0, "range": "0.02 eV, of values near zero (0.01 eV without RPBE)"}, "reaction_energy_eV": {"rev-vdW-DF2": -0.53, "r²SCAN+rVV10": -0.62, "optB88-vdW": -0.54, "RPBE": -0.53, "range": "0.09 eV, 16% of their mean size (0.09 eV without RPBE)", "signs": "agree"}, "rates": {"about": "By transition-state theory, at kT/h over the highest in free energy of the top and the two sides, with no tunnelling, diffusion or count of equivalent paths. Where two fragments meet, a constant is per site, and is to be multiplied by both coverages. The adsorbate's atoms vibrate harmonically on a rigid slab, with imaginary modes and those under 50 cm⁻¹ raised to that, which understates the entropy of what is loosely bound.", "°C": [200, 300, 400], "forward": {"rev-vdW-DF2_zero_point_change_to_the_top_eV": 0.0, "rev-vdW-DF2_prefactor_over_the_top_at_300_°C_per_s": "1.2e+13", "log10_rate_constant_per_s": {"rev-vdW-DF2": [12.9, 13.0, 13.1], "r²SCAN+rVV10": [12.9, 13.0, 13.1], "optB88-vdW": [12.8, 13.0, 13.0], "RPBE": [13.0, 13.1, 13.1], "range": [0.2, 0.1, 0.1], "range_without_RPBE": [0.1, 0.0, 0.1]}}, "backward": {"rev-vdW-DF2_zero_point_change_to_the_top_eV": -0.01, "rev-vdW-DF2_prefactor_over_the_top_at_300_°C_per_s": "1.7e+13", "log10_rate_constant_per_s": {"rev-vdW-DF2": [7.5, 8.6, 9.4], "r²SCAN+rVV10": [6.6, 7.9, 8.7], "optB88-vdW": [7.3, 8.4, 9.2], "RPBE": [7.6, 8.6, 9.4], "range": [1.0, 0.7, 0.7], "range_without_RPBE": [0.9, 0.7, 0.7]}}}, "in_rev-vdW-DF2": {"apart": {"SiH2*": "Si to 2 Mo and 2 Si; H to 1 Mo", "H*": "H to 1 Mo and 1 Si", "SiH*": "Si to 2 Mo and 3 Si"}, "along_the_path": {"before": {"eV_against_the_top_on_the_structures_mesh": 0.0, "parting_Si1–H2_Å": 1.87, "bonded": "Si to 2 Mo and 2 Si; H to 1 Mo"}, "top": {"eV_against_the_top_on_the_structures_mesh": 0.0, "parting_Si1–H2_Å": 1.87, "bonded": "Si to 2 Mo and 2 Si; H to 1 Mo"}, "after": {"eV_against_the_top_on_the_structures_mesh": -0.26, "parting_Si1–H2_Å": 2.96, "bonded": "Si to 2 Mo and 3 Si; H to 1 Mo and 1 Si"}}, "at_the_top": {"bonds_to_the_slab_Å": {"Si1–Si(s)": [2.5, 2.55], "Si1–Mo(s)": [2.53, 2.65], "H2–Mo(s)": [1.79]}, "own_bonds_Å": {"Si1–H2": 1.87, "Si1–H3": 1.5}, "bader_charge_e": -0.18, "bader_charges_e": {"Si1": 0.8, "H2": -0.36, "H3": -0.61}, "work_function_eV": {"clean": 5.07, "with_it": 4.88}, "d_band_centre_of_the_bonded_atoms_when_clean_eV": -0.19, "largest_move_of_a_slab_atom_Å": 0.37, "wavenumbers_cm-1": "168 194 288 416 482 536 681 1611 2114", "structure_Å": "Si1 0.00 0.00 0.49; H2 0.23 1.85 0.65; H3 0.43 -0.10 1.92; Mo(s) 1.34 -0.86 -1.63; Mo(s) -0.01 1.94 -1.12; Si(s) -0.80 -2.19 -0.54; Si(s) -2.42 0.46 0.06"}}, "run_times": ["a search for a fragment's poses with the learned potential PET-MAD (63 atoms): 84 s on 16 vCPUs (Intel Xeon).", "a search for a step's saddles with the learned potential PET-MAD (63 atoms): 586 s on 16 vCPUs (Intel Xeon).", "rev-vdW-DF2 search for a saddle and its ends in our DFT code, with the learned potential PET-MAD choosing the steps, 2 runs (63 atoms): 72 to 769 s each on 16 vCPUs (AMD EPYC, Intel Xeon).", "rev-vdW-DF2 relaxation of a slab in our DFT code (60 atoms): 35 s on 16 vCPUs (Intel Xeon).", "rev-vdW-DF2 single point on a slab in our DFT code, with a search for lower electronic states, 3 runs (60 to 63 atoms): 17 to 202 s each on 16 vCPUs (AMD EPYC).", "r²SCAN+rVV10 single point on a slab in our DFT code, with a search for lower electronic states, 2 runs (60 to 63 atoms): 61 to 148 s each on 16 vCPUs (AMD EPYC, Intel Xeon).", "optB88-vdW single point on a slab in our DFT code, with a search for lower electronic states, 2 runs (60 to 63 atoms): 28 to 101 s each on 16 vCPUs (AMD EPYC, Intel Xeon).", "RPBE single point on a slab in our DFT code, with a search for lower electronic states, 2 runs (60 to 63 atoms): 15 to 34 s each on 16 vCPUs (AMD EPYC, Intel Xeon).", "searches for saddles and their ends with a learned potential, and not DFT (63 atoms): 30 s on one shared H100.", "rev-vdW-DF2 force constants of an adsorbate by finite differences in our DFT code (63 atoms): 220 s on 16 vCPUs (AMD EPYC)."]}